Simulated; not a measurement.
{"subject": "a clean grain boundary", "material": "ZrO2 (monoclinic)", "boundary": "(-102) twin boundary", "method": "Plane-wave PAW DFT in our DFT code, at 0 K, without vibrations or spin–orbit coupling. The cell is a periodic bicrystal of 144 atoms, with two equivalent boundaries about 15 Å apart. r²SCAN relaxed its atoms (to 0.01 eV/Å, from a shaken start in place of the program's test for saddles) and its third vector, with the other two held at r²SCAN's bulk lattice. The boundary's energy is the bicrystal's excess over the perfect crystal, on the same k-points in the plane. The work of separation is the energy to part one boundary into two faces in the same repeat, so it has no plastic work and no larger reconstruction. The faces are as the cut leaves them, and may keep part of the boundary. r²SCAN relaxed the faces on a coarser mesh, and their energy is on the bicrystal's. The values in HSE06 and PBEsol are single points on r²SCAN's structures, scaled evenly to each method's own bulk volume. The bicrystal's mesh has 8 k-points (6 in HSE06), a Gaussian smearing of 0.01 eV is extrapolated to none, and the smooth cutoff's middle is 540 eV in r²SCAN, 510 eV in HSE06 and 510 eV in PBEsol. The search for lower electronic states was on for these energies.", "search": "Potentials only proposed the structures. 1,905 trials, many with annealing, varied the grains' slide and the boundary's number of atoms, in one coincidence cell alone, at the crystal's own composition. Most ran on the learned potential NEP89, and the learned potential PET-MAD ranked the best. The first two searches, which were independent, ended on the same energy. r²SCAN relaxed 3 candidates, and this is the lowest that ended soundly, or the simplest within 0.003 J/m² plus 0.7% of it. The cut is the weakest that the potential found among 64 flat and wavy ones, with the two weakest compared in r²SCAN.", "lab_check": "Too few measurements could be compared to pass or fail our energies of oxides' boundaries. The mean error of r²SCAN was 0.83 J/m² for 2 loosely measured polycrystals, MgO and Al₂O₃ (45% of their size). Two or three ordered boundaries stood for each.", "our_tests": "These are of samples from all our crystals. Of 62 boundaries searched again, about three times as long and from other seeds, 4 fell by 3 to 5% in energy and no other by over 1%. In 30, grains 1.7 times as thick changed the energy by 1.3% on average (at most 6.5%), and the excess volume by 0.03 Å (10% of its mean). Relaxing 13 again, with no symmetry and the program's own tolerances and test for saddles, left 12 within 0.5%, while one grain of the other transformed. On six, VASP's r²SCAN was within 3% of our DFT code's in the work of separation, and in the energy within 4%, or 0.003 J/m² for a twin of 0.02.", "doubts": ["Its work of separation is an upper bound, as a larger repeat or a further search may find a weaker cut."], "geometry": {"relation": "The upper grain is the lower one turned by 180° about the boundary's normal.", "disorientation_deg": 180, "lower_grain's_directions": {"x": "[010]", "y": "[-20-1]"}, "r²SCAN_lattice_constants_A": [5.153, 5.225, 5.33], "r²SCAN_beta_deg": 99.4, "space_group": "P2₁/c", "in_series": ["twins by 180° about the boundary's normal"]}, "boundary_energy_J_m2": {"r²SCAN": 0.915, "HSE06": 0.934, "PBEsol": 0.855}, "r²SCAN_plain_faces": {"about": "r²SCAN relaxed the perfect crystal's slab, 14 Å thick or more and in its smallest repeat, at the flat cut on this plane that the potential found weakest. Where the grains' planes differ, it's the mean of their two slabs. Those faces may be polar, and then lie far above the reconstructed ones that a real crystal would have. The work to those faces is the work of that cleaving less the boundary's energy.", "work_of_cleaving_the_perfect_crystal_J_m2": 3.12, "work_of_separation_to_those_faces_J_m2": 2.21}, "r²SCAN_form": {"about": "A bond joins unlike atoms within 2.83 Å, so any between like atoms go uncounted. An atom is disturbed if its nearest shells, of twelve or more atoms, lie, as a root mean square, over a tenth of the shortest bond from their places in either grain. A hole's radius is the distance from its middle to the nearest nucleus. Counts are for one boundary.", "excess_volume_A3_per_A2": 0.08, "repeat_in_coincidence_cells": 1, "repeat's_area_A2": 56.4, "the_boundary's_plane_is": "a glide plane", "disturbed_atoms_per_nm2": 42.5, "net_bonds_missing_per_nm2": 0.0, "bonds_cut_in_separation_per_nm2": 21.3, "shortest_distances_A": {"bicrystal": {"O–O": 2.54, "O–Zr": 2.02, "Zr–Zr": 3.19}, "bulk": {"O–O": 2.55, "O–Zr": 2.05, "Zr–Zr": 3.35}}, "roomiest_hole's_radius_A": {"bicrystal": 2.13, "bulk": 2.04}}, "r²SCAN_sites": {"about": "The 8 most disturbed of the boundary's unlike sites, and then the bulk's. The bulk's charges and moments are each element's mean.", "columns": ["element", "height_over_the_boundary_A", "in_each_repeat", "bonds", "shortest_bond_A", "mean_bond_A", "voronoi_volume_A3", "bader_charge_e"], "rows": [["O", 0.35, 4, 3, 2.02, 2.15, 13.8, -1.31], ["O", 0.01, 4, 4, 2.14, 2.2, 12.7, -1.38], ["Zr", 0.99, 4, 7, 2.02, 2.16, 9.4, 2.62], ["Zr", 1.55, 4, 7, 2.02, 2.2, 9.8, 2.7], ["O", 2.3, 4, 3, 2.07, 2.1, 13.7, -1.31], ["O", 2.59, 4, 4, 2.16, 2.24, 12.9, -1.37], ["O", 2.5, 4, 4, 2.16, 2.24, 12.6, -1.36], ["O", 2.85, 4, 3, 2.02, 2.07, 13.2, -1.3], ["Zr", "bulk", null, 7, 2.05, 2.16, 9.4, 2.69], ["O", "bulk", null, 4, 2.15, 2.21, 12.5, -1.34], ["O", "bulk", null, 3, 2.05, 2.09, 13.5, -1.34]]}, "band_edges_eV": {"about": "The bicrystal's levels are of its sampled k-points alone, which can miss their extremes by tenths of an eV, and a level within about 0.05 eV of an edge can't be told from it. The grains' edges are the perfect crystal's, aligned by the potentials at the atoms in their middles, and where the grains differ, the edge nearer to midgap is taken, and their offset alone narrows the cell's gap. A level beyond its edge, or a gap wider than the crystal's, comes from that sampling or the thin grains, and means only that no level was found in the gap there.", "r²SCAN": {"gap": 3.67, "the_perfect_crystal's_gap": 4.15, "highest_filled_level_over_the_valence_edge": 0.31, "lowest_empty_level_over_the_conduction_edge": -0.17}, "HSE06": {"gap": 4.77, "the_perfect_crystal's_gap": 5.24, "highest_filled_level_over_the_valence_edge": 0.29, "lowest_empty_level_over_the_conduction_edge": -0.17}, "PBEsol": {"gap": 3.19, "the_perfect_crystal's_gap": 3.59, "highest_filled_level_over_the_valence_edge": 0.29, "lowest_empty_level_over_the_conduction_edge": -0.11}}, "r²SCAN_other_forms": [{"repeat_in_coincidence_cells": 1, "boundary_energy_J_m2": 1.102, "excess_volume_A3_per_A2": 0.12}, {"repeat_in_coincidence_cells": 1, "boundary_energy_J_m2": 1.125, "excess_volume_A3_per_A2": 0.3}], "r²SCAN_structure": {"about": "The relaxed bicrystal, in Cartesian Å. One boundary lies at z = 15.13, and the other at about 0.", "cell": [[5.225, 0.0, 0.0], [0.0, 10.802, 0.0], [0.0, 0.0, 30.255]], "atoms": ["O 1.74 2.41 0.01", "O 0.87 7.81 0.01", "O 0.99 5.11 0.35", "O 1.63 10.51 0.35", "Zr 4.81 6.42 0.99", "Zr 3.03 1.01 0.99", "Zr 0.38 3.37 1.55", "Zr 2.23 8.77 1.55", "O 4.37 4.87 2.30", "O 3.47 10.27 2.30", "O 1.34 1.54 2.50", "O 1.27 6.94 2.50", "O 4.06 2.04 2.59", "O 3.78 7.44 2.59", "O 1.78 4.02 2.85", "O 0.83 9.42 2.85", "Zr 5.04 0.29 3.48", "Zr 2.79 5.69 3.48", "Zr 2.42 2.43 4.15", "Zr 0.19 7.83 4.15", "O 3.45 4.09 4.80", "O 4.38 9.49 4.80", "O 1.35 0.63 5.02", "O 1.26 6.03 5.02", "O 3.96 6.56 5.09", "O 3.88 1.16 5.09", "O 1.75 8.51 5.34", "O 0.86 3.11 5.34", "Zr 2.83 10.16 5.95", "Zr 5.01 4.76 5.95", "Zr 2.39 6.93 6.67", "Zr 0.22 1.53 6.67", "O 4.38 3.18 7.29", "O 3.46 8.58 7.29", "O 1.35 5.14 7.54", "O 1.27 10.54 7.54", "O 3.88 5.66 7.59", "O 3.96 0.26 7.59", "O 0.84 7.62 7.84", "O 1.77 2.22 7.84", "Zr 2.83 3.87 8.46", "Zr 5.00 9.27 8.46", "Zr 2.40 0.64 9.17", "Zr 0.22 6.05 9.17", "O 3.47 2.30 9.79", "O 4.36 7.70 9.79", "O 1.27 4.24 10.03", "O 1.35 9.64 10.03", "O 3.88 10.17 10.10", "O 3.96 4.77 10.10", "O 1.77 6.71 10.33", "O 0.84 1.31 10.33", "Zr 2.81 8.37 10.98", "Zr 5.03 2.97 10.98", "Zr 0.18 10.51 11.64", "Zr 2.43 5.11 11.64", "O 3.44 6.78 12.28", "O 4.39 1.38 12.28", "O 1.17 8.77 12.53", "O 1.44 3.36 12.53", "O 3.88 9.26 12.62", "O 3.95 3.86 12.62", "O 0.86 5.93 12.83", "O 1.75 0.53 12.83", "Zr 4.84 7.43 13.58", "Zr 3.00 2.03 13.58", "Zr 0.42 4.39 14.13", "Zr 2.20 9.79 14.13", "O 4.24 5.69 14.77", "O 3.60 0.29 14.77", "O 3.48 8.39 15.12", "O 4.35 2.99 15.12", "O 0.87 8.39 15.14", "O 1.74 2.99 15.14", "O 0.99 0.29 15.48", "O 1.63 5.69 15.48", "Zr 3.03 4.39 16.12", "Zr 4.81 9.79 16.12", "Zr 0.38 2.03 16.68", "Zr 2.23 7.43 16.68", "O 3.47 5.93 17.43", "O 4.37 0.53 17.43", "O 1.34 3.86 17.63", "O 1.27 9.26 17.63", "O 3.78 8.77 17.72", "O 4.06 3.36 17.72", "O 1.78 1.38 17.98", "O 0.83 6.78 17.98", "Zr 5.04 5.11 18.61", "Zr 2.79 10.51 18.61", "Zr 2.42 2.97 19.28", "Zr 0.19 8.37 19.28", "O 3.45 1.31 19.93", "O 4.38 6.71 19.93", "O 1.26 10.17 20.15", "O 1.35 4.77 20.15", "O 3.88 4.24 20.22", "O 3.96 9.64 20.22", "O 1.75 7.70 20.47", "O 0.86 2.30 20.47", "Zr 2.83 6.05 21.08", "Zr 5.01 0.64 21.08", "Zr 2.39 9.27 21.80", "Zr 0.22 3.87 21.80", "O 4.38 2.22 22.41", "O 3.46 7.62 22.41", "O 1.27 5.66 22.67", "O 1.35 0.26 22.67", "O 3.96 5.14 22.72", "O 3.88 10.54 22.72", "O 0.84 8.58 22.97", "O 1.77 3.18 22.97", "Zr 2.83 1.53 23.58", "Zr 5.00 6.93 23.58", "Zr 2.40 4.76 24.30", "Zr 0.22 10.16 24.30", "O 3.47 3.11 24.92", "O 4.36 8.51 24.92", "O 1.35 6.56 25.16", "O 1.27 1.16 25.16", "O 3.96 0.63 25.23", "O 3.88 6.03 25.23", "O 1.77 9.49 25.45", "O 0.84 4.09 25.45", "Zr 2.81 7.83 26.11", "Zr 5.03 2.43 26.11", "Zr 0.18 5.69 26.77", "Zr 2.43 0.29 26.77", "O 3.44 9.42 27.40", "O 4.39 4.02 27.40", "O 1.44 2.04 27.66", "O 1.17 7.44 27.66", "O 3.88 6.94 27.75", "O 3.95 1.54 27.75", "O 1.75 4.87 27.95", "O 0.86 10.27 27.95", "Zr 4.84 8.77 28.70", "Zr 3.00 3.37 28.70", "Zr 2.20 6.42 29.26", "Zr 0.42 1.01 29.26", "O 4.24 10.51 29.90", "O 3.60 5.11 29.90", "O 4.35 2.41 30.24", "O 3.48 7.81 30.24"]}, "run_times": ["search for the boundary's low forms, on the learned potential NEP89 (in LAMMPS) and the learned potential PET-MAD, 2 runs: 1,568 to 1,602 s each on 16 vCPUs (AMD EPYC).", "r²SCAN relaxation of the bulk, in our DFT code (12 atoms): 24 s on 16 vCPUs (AMD EPYC).", "r²SCAN relaxation of one form of the boundary, with single points of it and of the perfect crystal, in our DFT code, 3 runs (144 to 156 atoms): 127 to 273 s each on 16 vCPUs (AMD EPYC, Intel Xeon).", "r²SCAN single points of the bicrystal and the perfect crystal, in our DFT code, 3 runs (144 to 156 atoms): 319 to 443 s each on 16 vCPUs (AMD EPYC, Intel Xeon).", "search for the weakest cut, on the learned potential PET-MAD (144 atoms): 169 s on 16 vCPUs (AMD EPYC).", "r²SCAN relaxation and single point of the cleaved cell, in our DFT code, 3 runs (72 to 144 atoms): 98 to 704 s each on 16 vCPUs (AMD EPYC, Intel Xeon).", "HSE06 relaxation of the bulk, in our DFT code (12 atoms): 101 s on 16 vCPUs (AMD EPYC).", "HSE06 single points of the bicrystal and the perfect crystal, in our DFT code (144 atoms): 96 s on one H100.", "HSE06 single point of the cleaved cell, in our DFT code (144 atoms): 82 s on one H100.", "PBEsol relaxation of the bulk, in our DFT code (12 atoms): 20 s on 16 vCPUs (AMD EPYC).", "PBEsol single points of the bicrystal and the perfect crystal, in our DFT code (144 atoms): 187 s on 16 vCPUs (Intel Xeon).", "PBEsol single point of the cleaved cell, in our DFT code (144 atoms): 218 s on 16 vCPUs (Intel Xeon).", "search for the perfect crystal's weakest flat cut, on the learned potential PET-MAD (72 atoms): 89 s on 8 vCPUs (AMD EPYC)."]}